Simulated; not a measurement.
{"formula": "La3Co2Zn2", "space_group": "C2/m", "property": "surface energy and work function", "of": {"face": "(2 0 -1)", "termination": "half a plane of La, with LaZn at 1.54 Å beneath it as cut"}, "method": {"name": "r²SCAN on a slab", "program": "dft", "known_error": "In our r²SCAN tests on four faces of Fe and Ni, work functions were 0.25 to 1.0 eV too low, and Fe's mean surface energy matched measurement; other magnets' are untested."}, "notes": ["The slab was started in the crystal's magnetic order, and no other was tried at the face.", "The surface stress is rough: in our test on one face of a metal, it went from 0.8 to 1.9 N/m with the mesh and the thickness.", "The moments are sizes, for each element's outermost atoms, however deep those lie. Each is within a sphere whose radius is about 0.4 of its atom's shortest bond, so a change in that bond at the face changes the value by that alone.", "The cut leaves half of one plane on each side, and a face that ends in a whole plane can have very different values.", "The slab is bare and stoichiometric. A learned potential (PET-OMat) chose its cut and starting positions, from which r²SCAN relaxed it. A reconstruction may have been missed, and no other thickness was tried.", "The remaining notes are on the crystal's structure and ground state.", "r²SCAN puts the magnetic metals Cr, Fe and Co too low in energy beside many of their compounds, so one that has been made can seem unstable, most of all where that element is among its competing phases.", "r²SCAN can give a metal moments that are too large, or that the real one lacks, and can choose the wrong order."], "structure": {"cell": {"a": 11.281, "b": 3.952, "c": 8.273, "beta": 114.05}, "sites": [["La", "2a", 0, 0, 0], ["La", "4i", 0.1866, 0, 0.6622], ["Co", "4i", 0.2988, 0, 0.0515], ["Zn", "4i", 0.4778, 0, 0.6759]], "relaxed_in": "r²SCAN", "starting_structure": "a calculated one from the Alexandria database", "slab": {"atoms": 28, "thickness_A": 10.8, "surface_cell": {"a": 3.95, "b": 15.78, "gamma": 90.0}}}, "values": {"surface_energy_J_per_m2": 0.89, "work_function_eV": 2.68, "tensile_surface_stress_averaged_over_directions_N_per_m": 0.7, "outer_atoms_move_out_from_slab_middle_A": {"La": -0.4}, "moment_within_spheres_of_topmost_atoms_μB": {"Co": 1.48}, "their_moment_within_spheres_in_the_crystal_μB": {"Co": 1.51}}, "ground_state": {"method": "r²SCAN", "program": "dft", "energy_above_hull_meV_per_atom": 45, "magnetic_order": "antiferromagnetic"}, "notes_on_the_results": {"notes": ["The cut breaks 12.8 La–La (4.02 to 4.03 Å), 12.8 La–Zn (3.24 to 3.26 Å) and 9.6 La–Co (3.17 to 3.22 Å) bonds per nm², for the two new faces together.", "Another cut of this face gives 0.93 J/m², as the mean of its two sides."]}, "run_times": {"this_property": ["The learned potential PET-OMat, first guess at the structure, which DFT may not use (14 atoms): 17 s on 4 vCPUs (Intel Xeon).", "The learned potential PET-OMat, screening and relaxations of candidate slabs, 3 runs (at most 96 atoms): from 42 s (1 face) to 4.2 min (13 faces) on 16 vCPUs, summing to 5.8 min.", "r²SCAN relaxation in a fixed cell, 5 runs (spin-polarised, cell with vacuum): from 82 s (14 atoms, 50 k-points, 5 steps) to 7.4 min (28 atoms, 30 k-points, 8 steps) on 16 vCPUs, summing to 20 min.", "r²SCAN single point, 9 runs (spin-polarised): from 85 s (14 atoms, 672 k-points) to 12 min (28 atoms, 56 k-points, cell with vacuum) on 16 vCPUs, summing to 32 min.", "Together these used 16 vCPU-hours.", "These runs were for 5 cuts of its faces together."]}}